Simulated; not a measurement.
{"formula": "CaYAgGe", "space_group": "F-43m", "property": "optical response and colour of a metal", "method": {"name": "r²SCAN", "program": "dft", "known_error": "In our tests on 21 metals, its reflectance near 633 nm missed the measured one by 4 percentage points in the median, but by 19 to 28 in copper, TiN and AuAl₂, and in an earlier test by 38 in VN."}, "notes": ["The spectrum is that of independent particles, without local fields or spin–orbit coupling. The free electrons' damping isn't calculated, but taken as 0.1 eV. The transitions between bands are smeared by 0.1 eV, and their lifetimes, which would smooth peaks and dips, are left out.", "A reflectance is a flat surface's at normal incidence, and the colour is that of its mirror reflection in daylight. They and ε are means over polarisations. The film is free-standing and has that mean ε, and the sunlight is AM1.5G. The sphere is far smaller than the wavelength, and a value for a range is a mean over photon energy. The dip is the lowest clear local minimum from 390 to 750 nm, and its place is only rough.", "r²SCAN puts the filled d bands of Ag too high, so any transitions from them begin too low, in a true metal by some tenths of an eV.", "The lowest plasmon is taken as the first energy at which ε₁ rises through zero with an ε₂ under 2, or under 5 if that zero is sharp. The strongest peak of energy loss can lie far higher. Over 8 eV ε₁ often grazes zero, so the plasmon can be many eV wide, and another zero could have counted. Its energy hasn't been tested against measurement."], "structure": {"cell": {"a": 7.203}, "sites": [["Ca", "4a", 0, 0, 0], ["Y", "4b", 0.5, 0.5, 0.5], ["Ag", "4c", 0.25, 0.25, 0.25], ["Ge", "4d", 0.75, 0.75, 0.75]], "relaxed_in": "r²SCAN", "starting_structure": "a calculated one from the Alexandria database"}, "values": {"unscreened_plasma_energy_of_free_electrons_eV": 3.82, "lowest_plasmon_eV": 12.17, "interband_onset_eV": null, "reflectance_percent": {"450 nm": 57, "550 nm": 44, "633 nm": 43, "650 nm": 45}, "permittivity_at_633_nm": {"ε1": 2.8, "ε2": 13}, "dip_in_reflectance": {"wavelength_nm": 620, "reflectance_percent": 43}, "interband_ε2": {"0.5 eV": 21, "0.75 eV": 15, "1 eV": 15, "1.25 eV": 18, "1.5 eV": 21, "2 eV": 13, "3 eV": 13, "5 eV": 5.1}, "colour_CIELAB": {"L*": 73, "a*": 3, "b*": -10, "C*": 11}, "sunlight_absorbed_by_an_opaque_piece_percent": 47, "daylight_through_a_10_nm_film_percent": 29, "absorption_of_a_small_sphere_in_water_um2_per_um3": {"400 to 700 nm": 15, "700 to 1350 nm": 6.8}, "mean_interband_ε2_from_800_to_2500_nm": 17}, "ground_state": {"method": "r²SCAN", "program": "dft", "energy_above_hull_meV_per_atom": 109, "magnetic_order": "none"}, "notes_on_the_results": {"notes": ["The mean ε₁ first rises through zero at 0.99 eV, but with an ε₂ of 17 that is too damped to count as a plasmon. The lowest zero that is sharp, or has little loss, is the plasmon at 12.17 eV.", "Up to 8 eV, the mean ε₂ of the transitions between bands has local peaks of 21 at 1.5 eV, 21 at 2.6 eV and 7.3 at 5.6 eV. It is already over 1 at 0.3 eV, the lowest energy that is looked at, so no onset is given. A clear window, in which it stays under 1 just above the plasmon, is looked for only where the plasmon lies under 5 eV.", "Between 0.5 and 5 eV, a small sphere of it in water absorbs with its most prominent peak at 4.27 eV, where its cross-section for each volume is 98 μm² per μm³ and ε is −2.3 + 4.3i. The sphere's plasmon needs ε₁ near −3.5 and a small ε₂."]}, "run_times": {"this_property": ["r²SCAN single point with independent-particle optics (4 atoms, 9×9×9 k-mesh, 65 bands, k·p interpolation between the k-points): 25 s on 4 vCPUs (AMD EPYC)."]}}